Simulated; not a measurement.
{"formula": "CoGa2TeO8", "space_group": "Cmmm", "property": "altermagnetism and spin splitting", "method": {"name": "r²SCAN+U (U = 2.3 eV on Co)", "program": "dft", "known_error": "Its classing of a given order agreed with a second analysis for all 137 antiferromagnets in our tests, so it is as sure as the calculated order and structure."}, "notes": ["These values belong to the calculated collinear order, which may well not be the real one, and another order would have others.", "In the calculated order, spins are opposed in half of the Co–Co pairs at 4.52 Å and in all at 5.91 Å. The real crystal's pattern can be another.", "The values leave out spin–orbit coupling.", "The remaining notes are on the crystal's structure and ground state.", "In our tests on oxides, the gap in r²SCAN with a U missed measured ones by 0.5 eV on average, and was about as often too wide as too narrow.", "r²SCAN+U can choose the wrong magnetic order, or give one to a crystal that really has none."], "values": {"is_altermagnet": false, "largest_spin_moment_within_a_sphere_μB": 0.81}, "structure": {"cell": {"a": 6.236, "b": 6.533, "c": 5.905}, "sites": [["Co", "2a", 0, 0, 0], ["Ga", "4l", 0, 0.5, 0.2408], ["Te", "2d", 0, 0, 0.5], ["O", "4g", 0.2942, 0, 0], ["O", "4h", 0.3064, 0, 0.5], ["O", "8n", 0, 0.1882, 0.2475]], "relaxed_in": "r²SCAN+U (U = 2.3 eV on Co)", "starting_structure": "a guess, made by putting other elements into a known structure and scaling its cell"}, "ground_state": {"method": "r²SCAN+U", "program": "dft", "energy_above_hull_meV_per_atom": 73, "magnetic_order": "antiferromagnetic"}, "notes_on_the_results": {"notes": ["It isn't an altermagnet, since a translation takes one spin's atoms to the other's, which makes the two spins' bands the same at every k-point. None of the orders that were searched is one."]}}